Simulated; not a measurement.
{"material": "amorphous Ge₀.₈B₀.₂O₁.₉ on 4H-SiC", "family": "amorphous insulators on GaN and silicon carbide", "design": {"channel": "4H-SiC", "host": "Ge", "guest": "B", "share": 0.2, "nitrogen": 0}, "what": "band alignment of amorphous Ge₀.₈B₀.₂O₁.₉ on 4H-SiC(0001)", "method": "The line-up is the mean of 10 stacks in r²SCAN, and the insulator's edges are the median of 6 vibrating cells in dielectric-dependent PBE0. All were quenched with the learned potential PET-MAD. The channel's edges are HSE06's, with spin–orbit coupling. The code is our DFT code, but for the channel's lattice and spin–orbit shift and the permittivity, which are VASP's. The interfaces are abrupt, with no interlayer. A stack has a gap if r²SCAN gives it over 0.3 eV at its one k-point. The others are averaged in, and the barriers are unsound if they are the majority. The optical permittivity is from r²SCAN in VASP.", "check_against_measurements": {"summary": "Barriers for holes were compared with 18 photoemission values from three groups, mostly of simple oxides on GaN. A change of insulator within one group's values was 0.63 eV off, against 1.03 eV for predicting no change, but among the metal oxides alone it was hardly better than predicting no change. Barriers for electrons failed the same check (1.6 eV off, no better than no change), and oxynitrides, the interface's own dipole and the other properties are unchecked.", "properties": {"barrier for holes": {"bar": "missed, with an error in a change of 0.63 eV, where 0.5 was allowed and predicting no change gives 1.03", "least_change_taken_as_resolved": "0.65 eV"}}, "failed": {"barrier for electrons": "an error in a change of 1.63 eV, against a bar of 0.50 and 1.60 for predicting no change"}}, "known_limit": "Against 12 measured cases on GaN and SiC, ten of this method's conduction edges were within about 0.8 eV, as often high as low. MgO's was about 3 eV too low, and that of an oxide of Al and Ti 1.5 eV too high. So a change in the barrier for electrons between insulators was no better than predicting none.", "caveats": ["By our own rule, a cell is partly crystallised if its cations' strongest Bragg peak is over half a perfect crystal's. Glassy ones have 0.15 to 0.4 of it, and some lie between.", "The hybrid's gaps of these glasses can miss those of real films by about 2 eV either way. Silica's is 9.9 eV against a measured 8.9 (Afanas'ev and Stesmans, 2000), and MgO's barriers on GaN are 2.3 eV for holes and 0.1 for electrons, against a measured 1.2 and 2.8 (Supardan and colleagues, 2019)."], "percent_of_stacks_with_a_gap": 60.0, "channel_gap_ev": 3.137, "values": {"electron_barrier_ev": 0.392, "hole_barrier_ev": 3.801, "insulator_gap_ev": 7.329, "density_g_cm3": 3.27, "optical_permittivity": 2.429}, "standard_errors_of_sampling": {"electron_barrier_ev": 0.243, "hole_barrier_ev": 0.243, "insulator_gap_ev": 0.126, "density_g_cm3": 0.049, "optical_permittivity": 0.02}, "partly_crystallised_but_counted_with_the_rest": {"stacks": "0 of 10", "cells_of_the_glass": "0 of 6"}, "definitions": "The barrier for holes is the channel's valence edge less the insulator's, and that for electrons is the insulator's conduction edge less the channel's. By our own rule, the glass's valence edge passes over one filled level for every 20 anions, which in oxides usually puts it 0.2 to 0.7 eV under the highest, and with nitrogen can put it further. Its conduction edge passes over up to as many empty levels that are spread over fewer than ten atoms.", "run_times": ["r²SCAN and HSE06 on the channel's crystal in our DFT code (8 atoms): 8 s on 16 vCPUs (Intel Xeon).", "melt, quench and vibrations of the glass with PET-MAD, 6 runs (116 atoms): 2,607 to 2,742 s each on 4 vCPUs (AMD EPYC).", "r²SCAN relaxation of the glass in our DFT code, 6 runs (116 atoms): 144 to 982 s each on 16 vCPUs (AMD EPYC, Intel Xeon).", "levels of the glass in our DFT code, once with HSE06 and twice with dielectric-dependent PBE0, 6 runs (116 atoms): 396 to 903 s each on 16 vCPUs (AMD EPYC, Intel Xeon).", "melt and quench of the insulator on the channel with PET-MAD, 10 runs (296 atoms): 1,348 to 2,479 s each on 16 vCPUs (AMD EPYC).", "r²SCAN relaxation of the stack in our DFT code, 10 runs (392 atoms): 309 to 595 s each on 16 vCPUs (AMD EPYC, Intel Xeon)."]}